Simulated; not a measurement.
{"material": "amorphous Ta₄₂Hf₃₀Sr₁₅Zr₁₃ oxide", "nominal_atomic_percent": {"Hf": 9.8, "O": 67.32, "Sr": 4.9, "Ta": 13.73, "Zr": 4.25}, "how_its_cells_were_made": "The learned potential PET-MAD-S 1.6 cooled 6 melts of about 102 atoms (starting temperature 4400 to 4500 K) at 96 to 99 K/ps, with its pressure corrected to DFT's, to 45% of their starting temperature, and then to 300 K in a few ps. VASP, in r²SCAN+rVV10 without spin, then relaxed each glass's atoms and volume at 0 K. Springs kept the hot anions from pairing. So fast a quench leaves more disorder than a real glass has, and the composition may really crystallise or unmix.", "cell": "Number 6 of 6. One cell's values scatter about the glass's.", "atoms_in_the_cell": {"Hf": 10, "O": 70, "Sr": 5, "Ta": 14, "Zr": 5}, "structure": {"method": "A learned potential's quench, last relaxed in r²SCAN+rVV10 by our DFT code.", "cubic_cell_side_angstrom": 11.384, "positions_angstrom": {"Hf": [[5.19, 2.65, 4.57], [3.24, 9.1, 5.68], [8.02, 2.92, 2.85], [2.31, 1.07, 4.4], [7.16, 4.99, 5.96], [5.11, 3.76, 1.42], [3.0, 6.62, 0.03], [2.77, 9.26, 1.58], [4.16, 6.01, 6.33], [5.03, 0.55, 1.68]], "O": [[11.04, 0.09, 7.48], [3.22, 4.93, 7.79], [5.74, 10.89, 0.0], [8.45, 6.51, 10.09], [10.07, 3.3, 2.77], [8.03, 5.86, 4.32], [8.48, 0.96, 2.84], [7.07, 7.0, 0.93], [8.2, 2.95, 0.71], [1.63, 6.66, 9.31], [11.2, 3.7, 11.17], [0.89, 5.88, 0.28], [6.6, 8.49, 9.55], [10.97, 7.73, 3.22], [8.13, 9.69, 0.87], [9.49, 5.71, 1.3], [6.03, 1.16, 5.54], [2.44, 1.16, 8.01], [6.97, 4.7, 2.07], [5.23, 4.32, 5.81], [1.75, 10.51, 9.41], [8.81, 4.02, 9.94], [3.4, 7.27, 4.92], [4.9, 10.02, 5.58], [2.35, 9.34, 3.72], [2.29, 8.54, 10.98], [8.12, 6.68, 7.39], [8.23, 10.26, 4.76], [5.93, 4.4, 10.87], [5.29, 6.68, 3.28], [10.17, 1.02, 5.09], [1.25, 5.0, 3.01], [4.38, 7.85, 7.39], [7.25, 3.37, 4.65], [2.49, 7.23, 2.01], [6.08, 2.24, 2.58], [7.93, 8.32, 3.13], [4.18, 3.95, 3.24], [3.37, 2.37, 5.78], [9.5, 1.27, 9.65], [3.32, 11.1, 1.22], [9.61, 9.22, 7.15], [0.79, 9.43, 1.47], [0.98, 0.09, 3.29], [2.27, 11.02, 5.85], [0.96, 2.51, 3.88], [4.44, 6.57, 9.99], [4.0, 1.12, 3.49], [5.43, 11.34, 8.12], [4.21, 2.92, 8.81], [4.49, 2.15, 0.51], [1.78, 9.02, 7.4], [1.28, 3.29, 8.92], [3.98, 5.38, 1.27], [6.25, 10.63, 2.67], [10.88, 5.37, 8.64], [10.94, 8.71, 9.85], [8.2, 0.19, 7.12], [2.84, 4.68, 10.44], [0.98, 3.12, 6.46], [8.43, 4.14, 7.29], [10.1, 10.41, 2.76], [4.49, 8.37, 0.79], [5.89, 5.47, 8.13], [2.57, 5.05, 5.23], [6.06, 6.73, 5.96], [10.84, 5.19, 5.3], [6.94, 9.16, 6.99], [10.54, 1.28, 0.95], [11.13, 9.71, 5.17]], "Sr": [[8.82, 10.22, 9.18], [9.7, 7.44, 5.31], [3.97, 0.64, 9.96], [10.03, 2.33, 7.29], [10.12, 8.11, 0.8]], "Ta": [[1.3, 8.56, 9.38], [8.07, 10.3, 2.76], [9.72, 2.35, 11.09], [2.7, 3.02, 7.52], [0.91, 4.23, 4.87], [4.68, 4.78, 9.43], [9.59, 10.68, 6.0], [9.02, 5.44, 8.63], [0.98, 4.87, 9.9], [1.42, 11.02, 7.6], [7.04, 6.66, 2.87], [0.35, 9.41, 3.36], [6.3, 7.67, 7.79], [6.28, 11.03, 6.58]], "Zr": [[10.67, 1.18, 3.1], [3.28, 5.89, 3.23], [6.25, 8.95, 0.1], [11.16, 4.76, 1.66], [7.85, 5.14, 0.11]]}}, "density": {"method": "The volume that VASP's r²SCAN+rVV10 gave after the learned potential's quench.", "known_error": "It was 4% from the measured density (root mean square) in 45 oxide glasses and dense films.", "g_per_cm3": 7.13}, "thermal_conductivity": {"method": "Calculated by the harmonic theory of Allen and Feldman, in r²SCAN+rVV10 without spin, by our plane-wave PAW DFT code. That relaxed the cell's atoms again at its volume, to 0.003 eV/Å, and found its force constants by perturbation theory, at 500 eV and Γ. They were interpolated to 4×4×4 wavevectors, with the long-ranged forces of the Born charges. A mode's diffusivity sums its couplings to the others by the heat flux, and we gave that sum's delta function a Gaussian's standard deviation of 1 meV, which is four spacings of the lower half of the modes. The modes have Bose–Einstein statistics, and the structure is frozen at every temperature. Anharmonicity, the long free paths of sound waves, any electrons' heat and a film's interfaces are left out.", "known_error": "It usually reads low, and it failed its check on films. For about 55 bulk oxide glasses at room temperature, it gave a median 0.8 of the measured value, and 0.65 to 1.1 for eight in ten. About a quarter of those were measured as diffusivities, which we multiplied by our own heat capacities. For 19 oxide and nitride films the median was 0.8 too, but that range was 0.5 to 1.6, and it predicted the changes between one laboratory's films no better than assuming none. In–Zn and In–Ga–Zn oxides read 0.45 to 0.75, and no oxide of Hf or Zr could be checked. Other temperatures are nearly unchecked, and the cold values can be much lower still, as Si₃N₄'s was at 100 K.", "at_300_k_w_per_m_k": 0.67, "along_x_y_and_z_at_300_k_w_per_m_k": [0.635, 0.694, 0.682], "by_temperature_w_per_m_k": {"100 K": 0.345, "150 K": 0.464, "200 K": 0.554, "250 K": 0.621, "300 K": 0.67, "400 K": 0.733, "500 K": 0.769, "600 K": 0.791}}, "dielectric_response": {"method": "Perturbation theory in r²SCAN+rVV10 by our DFT code, on a shifted 2×2×2 mesh, with the ions' part from the harmonic modes at Γ. One soft mode can dominate that part in a cell.", "known_error": "These weren't themselves checked against measurements. In 356 oxide cells both constants were a median 2% above those of a method in VASP, whose static constant erred by about 25% against measured oxides. That one was 1.6 to 1.8 times too high for five of nine films with much La or Zr, and only 0.4 to 0.6 of the four highest measured constants, those of Nb₂O₅, SrTa₂O₆, LaLuO₃ and a bismuth borate.", "electronic_dielectric_constant": 3.98, "static_dielectric_constant": 17.4, "mean_born_charges_e": {"Hf": 4.97, "O": -2.4, "Sr": 2.69, "Ta": 5.68, "Zr": 5.04}}, "run_times": ["r²SCAN+rVV10 relaxation, perturbation theory with a field and Allen–Feldman sums in our DFT code (104 atoms): 785 s on 16 vCPUs (AMD EPYC)."]}